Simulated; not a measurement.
{"formula": "CaZrO3", "space_group": "Pbam", "property": "orbital make-up of the electronic states", "method": {"name": "r²SCAN, with Löwdin's projections of the states", "program": "our DFT code", "known_error": "In our tests on 61 crystals, our DFT code and VASP agreed within 0.05 eV on a centre and 1 point on a share nine times in ten, but another choice of orbitals often changes a share by 10 to 60% of itself, and typically moves a centre by 0.1 eV, or by 0.3 for an early metal's d and 0.7 for a metal's p."}, "notes": ["Our DFT code projects the states on free atoms' orbitals, made orthogonal by Löwdin's method, and our own script averages over energy, so counts and shares are approximate.", "A shell's centre is the mean energy of the middle 80% of its filled states, over all its element's atoms, and its marks are the means around their 10% and 90% points. Its count includes its share of the bonds, so a formally empty shell has one too.", "What a shell has below the lowest energy that is counted, as in the 2s bands of N, O and F, is left out, so its count can be short.", "Energies are from the valence-band top, and states are counted down to −12 eV. A shell may have gaps between its marks, so its centre is a mean and needn't be a level. Weight in a distant band can pull a mark far out, and the centre too.", "The shares of the highest filled and the lowest empty state are means over any states that are degenerate with them. Those within 0.3 eV can differ, since a flatter band nearby can outweigh that state.", "The rest of the states lies in shells that aren't named, such as most elements' outer s, or in no orbital, as between the atoms. Most metals' empty p shells aren't projected on, so their neighbours' counts and shares take in part of that weight.", "The empty d shell of Ca is projected on for the shares, and not for the counts.", "The d shell of Ca is wide enough to take in part of the neighbours' states, so its weight in the filled states can be too high.", "The remaining notes are on the crystal's structure and ground state.", "The gap in r²SCAN is typically 20 to 30% too narrow, by our tests."], "values": {"filled_shells": {"Zr 4d": {"electrons_per_atom": 1.8, "centre_eV": -2.67, "lower_mark_eV": -3.6, "upper_mark_eV": -1.2}, "O 2p": {"electrons_per_atom": 5.1, "centre_eV": -1.58, "lower_mark_eV": -3.2, "upper_mark_eV": -0.3}}, "shares_within_0.3_eV_of_the_valence_band_top_percent": {"O 2p": 95, "Ca 3d": 2, "Zr 4d": 1, "the rest": 2}, "shares_within_0.3_eV_of_the_conduction_band_bottom_percent": {"Zr 4d": 83, "Ca 3d": 9, "O 2p": 4, "the rest": 3}, "shares_of_the_highest_filled_state_percent": {"O 2p": 97, "the rest": 2}, "shares_of_the_lowest_empty_state_percent": {"Zr 4d": 82, "Ca 3d": 11, "O 2p": 3, "the rest": 4}}, "structure": {"cell": {"a": 5.755, "b": 11.331, "c": 8.026}, "sites": [["Ca", "4g", 0.2116, 0.1371, 0], ["Ca", "4h", 0.2447, 0.112, 0.5], ["Zr", "8i", 0.2421, 0.3746, 0.2502], ["O", "4e", 0, 0, 0.3108], ["O", "4f", 0, 0.5, 0.32], ["O", "4g", 0.2315, 0.932, 0], ["O", "4h", 0.2461, 0.8166, 0.5], ["O", "8i", 0.0235, 0.7413, 0.1851]], "relaxed_in": "r²SCAN", "starting_structure": "a calculated one from the Materials Project"}, "ground_state": {"method": "r²SCAN", "program": "our DFT code", "energy_above_hull_meV_per_atom": 27, "magnetic_order": "none"}, "notes_on_the_results": {"notes": ["The remaining notes are on the crystal's structure and ground state.", "The crystal's relaxation began in space group Pba2 with 40 atoms in the primitive cell, and ended within 0.03 Å of the higher symmetry of space group Pbam.", "The crystal lies 27 meV per atom above another structure of this formula, a measured one (COD 1532747) in space group Pnma."]}, "run_times": {"this_property": ["Our DFT code, r²SCAN single point with density of states, 2 runs (40 atoms, 45 k-points, 350-point k-mesh for the density of states): 73 to 92 s each on 16 vCPUs (AMD EPYC).", "Of these, the runs added for the analysis of the shells (methods run: r²SCAN) used 19 vCPU-minutes.", "Of these, the runs added for the analysis of the band edges (methods run: r²SCAN) used 25 vCPU-minutes.", "A calculation may also rest on runs that weren't added for it."]}}